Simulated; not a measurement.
{"formula": "SrCoF4", "space_group": "I4_1/a", "property": "magnetic ground state among collinear orders", "method": {"name": "r²SCAN+U (U = 2.3 eV on Co)", "program": "dft", "known_error": "On oxides and halides with a U in our tests, it told rightly whether a magnet has a net moment or is an antiferromagnet in 158 of 184, missed measured ordered moments by 0.3 μB on average, and gave an order to 10 of 11 that really have none. Its competing phases and elements may have used any of our builds. Put on one zero, their energies agreed within 0.13 meV per atom in nine of ten, but about one magnetic run in fifty ended in another state."}, "notes": ["The moments are spins alone, and a site's is that within a sphere whose radius is about 0.4 of its atom's shortest bond.", "In our tests on five chlorides and bromides, the gap in r²SCAN with a U was up to 1.5 eV too narrow. We have tested no fluoride, whose gap may be several eV too narrow."], "caution": "Some of these results are doubtful; see the notes after them.", "structure": {"origin_choice": 2, "cell": {"a": 5.464, "c": 11.523}, "sites": [["Sr", "4a", 0, 0.25, 0.125], ["Co", "4b", 0, 0.25, 0.625], ["F", "16f", 0.175, -0.0021, 0.2856]], "relaxed_in": "r²SCAN+U (U = 2.3 eV on Co)", "starting_structure": "a calculated one from the Alexandria database"}, "values": {"magnetic_order": "antiferromagnetic", "kind_of_order_is_decided_in_this_method": true, "net_moment_μB_per_formula_unit": 0.0, "site_moments_μB": {"Co": [2.58, -2.58], "F": [0.03, -0.03]}, "list_of_orders": [{"order": "the ground state's order (spins opposed in all of the Co–Co pairs at 3.97 Å and none at 5.46 Å)", "energy_meV_per_magnetic_atom": -1.1}, {"order": "spins opposed in 3/4 of the Co–Co pairs at 3.97 Å and half at 5.46 Å", "energy_meV_per_magnetic_atom": -0.7}, {"order": "spins opposed in half of the Co–Co pairs at 3.97 Å and all at 5.46 Å", "energy_meV_per_magnetic_atom": -0.6}, {"order": "spins opposed in half of the Co–Co pairs at 3.97 Å and none at 5.46 Å", "energy_meV_per_magnetic_atom": -0.5}, {"order": "parallel spins", "energy_meV_per_magnetic_atom": 0}]}, "ground_state": {"method": "r²SCAN+U", "program": "dft", "energy_above_hull_meV_per_atom": 37}, "notes_on_the_results": {"notes": ["By their coarse meshes of k-points, the list's energies can be several meV off.", "In a separate calculation of its elastic constants at 0 K, a strain lowered the structure's energy, so it came out mechanically unstable. These values are for it undistorted.", "Another structure of this formula, one built by analogy with a form of BaCoF₄, in space group Cmc2_1, lies 9 meV per atom below the crystal.", "Spins are opposed in all of the Co–Co pairs at 3.97 Å and in none at 5.46 Å. The spins form alternating (001) layers, 2.9 Å apart.", "This is the lowest state found from seven collinear starts. The list's distances and energies, per Co, are from rougher runs with fewer k-points, on the structure relaxed from parallel spins. With the full k-points, and relaxed only where that promised a gain, this state lies 1.1 meV per Co below parallel spins. Relaxing this order promised next to no gain, so its structure is the one to which the parallel start relaxed. The list leaves out further states, from −0.4 up.", "The electrons with a U may settle in several states, and this is the lowest that a search found in this cell."]}}